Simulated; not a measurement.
{"material": "amorphous SiO₂/largely crystalline HfO₂ with an oxide layer of 50% Ra and 50% Yb", "family": "dipole layers between amorphous silica and largely crystalline hafnia", "design": {"dopant": "Yb", "codopant": "Ra", "share": 50}, "added_cations_1e14_per_cm2": {"Ra": 3.63, "Yb": 3.63}, "method": "Learned potentials made this structure. NEP89 quenched the two films, and PET-MAD relaxed them, and then, with every mass set to 25 u, melted the middle of the stack at 5000 K, held it at 3200 K for 4.5 ps, cooled it to 1400 K in 9 ps and then to 100 K, and relaxed it. r²SCAN in VASP at 420 eV (PAW, Γ point, dipole correction) then relaxed it for up to 12 steps, towards 0.12 eV/Å. Atoms tagged 0 stayed where the potentials put them, and those tagged 2 moved as one body. A threshold shift is the vacuum step of a blank, which is the same stack with a layer of HfO₂, less this stack's. The learned potential is poor for open 4f shells, so it melted Lu in place of Yb, and only the DFT relaxation tells the two apart. There Yb is trivalent, with its 4f electrons held in the core, so their levels are left out of the gap. Our DFT code has no PAW file of Eu, Gd or Yb with 4f in the core, so VASP calculated these cells. The undoped ones are our DFT code's.", "check_against_measurements": "This method missed its check: for six elements, differences between mean shifts were 0.32 V off, where 0.25 was allowed and predicting no change gives 0.44. That supports a large change's direction, and not its size. The other quantities are unchecked. No measured shift was compared for Ra. No measured shift was compared for Yb.", "limits": "There is no silicon channel, gate metal or fixed charge, and the layer was put at the interface by hand. The potentials have no explicit long-range electrostatics. PET-MAD's energies favour large dipoles more than r²SCAN's do, so it probably exaggerates differences between layers. The slab's free faces can set its gap. The melt's height is fixed by an assumed volume for each oxide, which the added thickness mostly repeats.", "note": "This is one small glass. Its step scatters from glass to glass by 0.6 to 1.2 V, depending on the layer, so only the mean of many is a prediction. A state's shares are of its weight inside VASP's PAW spheres, and another division would give other shares.", "zero_of_the_shifts": "The blank only adds HfO₂ to HfO₂, which should shift nothing, yet its vacuum step lies 0.26 ± 0.05 V from that of the stack with no layer, for an unknown cause. So the zero of these shifts is unsure by about that much, and those from the blank were mostly more negative than the measured ones.", "threshold_shift_of_all_cells_V": {"mean": -0.791, "standard_error": 0.085, "cells": 128, "mean_from_the_stack_with_no_layer": -0.526}, "r2SCAN": {"vacuum_step_hafnia_less_silica_eV": -1.653, "slab_gap_eV": 3.748, "highest_filled_state_shares": {"Si": 0.0, "O": 0.86, "Hf": 0.0, "Yb": 0.13, "Ra": 0.01}, "lowest_empty_state_shares": {"Si": 0.0, "O": 0.14, "Hf": 0.86, "Yb": 0.0, "Ra": 0.0}, "threshold_shift_V": -0.264, "largest_force_left_eV_per_angstrom": 0.421, "dopants": {"Ra": {"effective_coordination_number": 5.4, "oxygen_bond_angstrom": 2.783, "share_of_its_oxygens_on_Si": 0.11, "share_of_its_oxygens_on_Hf": 0.89}, "Yb": {"effective_coordination_number": 4.2, "oxygen_bond_angstrom": 2.117, "share_of_its_oxygens_on_Si": 0.45, "share_of_its_oxygens_on_Hf": 0.18}}, "Si_O_Si_bridges": 45, "oxygens_on_one_Si": 6, "O_O_bonds": 0}, "structure_from_the_learned_potentials": {"cell_angstrom": [10.5, 10.5, 30.0], "elements": "Si Si O O Si O Si O O O O O Si O O O Si O O O O Si O O Si O O O O O Si O O O O O O Si O O Si O O O Si O O O O O O Si O Si O O O Si O Si Si O Si Si Si Si Si O Si O Si O O O O Hf O Hf O O Hf O O Hf Hf Hf O Hf Hf O Hf O O O O O O O O Hf Hf O O O Hf Hf O Hf O O O O O Hf O O Hf Hf O O O Hf O O O O O Hf O O O Hf Hf O O O O Hf Hf Hf O O O O Yb Ra Ra Yb O O Ra O O O Yb O O Yb O Ra O O", "tags": "111011001010100101001111001110011000111011100111001000000111101000000110222122221111121121111222212122212212221121122211112111211122212211212121111111111111111111", "positions_angstrom": [[2.67, 9.179, 14.411], [0.962, 6.424, 10.02], [1.309, 8.467, 14.916], [8.092, 8.083, 7.944], [0.355, 3.34, 9.127], [6.987, 9.907, 10.705], [3.524, 4.917, 7.97], [3.116, 3.634, 7.025], [3.232, 8.002, 13.371], [4.098, 6.416, 5.478], [4.591, 3.576, 11.724], [0.769, 2.7, 6.049], [2.566, 0.338, 11.926], [2.774, 8.664, 6.448], [2.64, 6.227, 7.611], [7.841, 1.624, 9.725], [5.498, 5.743, 6.11], [0.8, 4.922, 9.226], [1.29, 6.825, 5.522], [4.812, 10.078, 6.042], [2.153, 7.603, 9.642], [4.508, 4.951, 10.882], [1.158, 5.862, 11.54], [3.924, 1.182, 11.904], [6.309, 0.128, 6.236], [5.06, 5.32, 7.616], [7.192, 7.355, 10.605], [4.294, 6.11, 12.062], [3.47, 4.797, 9.629], [6.863, 2.955, 7.679], [2.055, 2.389, 7.005], [5.281, 1.962, 9.682], [1.225, 1.039, 11.432], [10.346, 6.828, 7.863], [1.585, 2.335, 8.563], [8.13, 5.674, 8.957], [2.812, 9.569, 10.994], [7.638, 0.831, 11.115], [6.513, 1.647, 12.002], [6.619, 6.899, 6.054], [10.375, 1.834, 11.802], [10.273, 2.947, 10.596], [9.974, 7.218, 10.129], [3.594, 10.123, 8.477], [2.75, 7.057, 6.217], [8.039, 5.038, 11.65], [5.903, 5.148, 10.156], [4.828, 8.322, 9.802], [6.418, 1.572, 5.477], [9.166, 7.465, 5.622], [9.085, 0.788, 11.837], [3.431, 10.082, 6.87], [10.021, 4.987, 6.112], [7.791, 7.989, 6.337], [2.642, 0.963, 6.507], [6.151, 4.342, 5.503], [6.517, 0.387, 7.821], [4.726, 7.367, 13.044], [5.432, 7.21, 14.462], [3.279, 8.859, 9.625], [5.092, 2.1, 11.304], [9.66, 3.036, 8.032], [7.366, 5.729, 10.402], [9.029, 7.041, 8.783], [10.364, 6.546, 6.252], [6.956, 3.012, 6.046], [6.589, 1.735, 8.706], [8.534, 3.008, 5.65], [9.867, 3.431, 6.457], [10.397, 2.652, 13.158], [6.13, 8.547, 10.767], [7.341, 9.453, 5.784], [5.993, 7.397, 24.517], [8.385, 9.146, 22.51], [3.185, 0.396, 24.465], [5.616, 3.681, 18.936], [5.664, 2.147, 22.706], [9.802, 0.393, 22.995], [5.992, 0.397, 24.517], [3.135, 9.148, 22.508], [3.034, 5.567, 20.252], [1.46, 1.979, 19.093], [4.125, 2.173, 18.664], [2.975, 2.284, 20.41], [0.493, 3.888, 18.996], [7.136, 9.146, 24.095], [9.288, 9.346, 18.619], [8.256, 2.319, 20.412], [4.551, 7.397, 22.99], [1.816, 3.957, 20.678], [2.89, 8.994, 20.471], [9.684, 5.439, 18.688], [5.843, 0.233, 16.997], [5.664, 5.646, 22.705], [3.135, 2.148, 22.508], [0.743, 0.393, 24.521], [3.135, 5.65, 22.508], [1.998, 5.197, 18.515], [8.433, 3.898, 24.469], [8.626, 5.672, 20.335], [1.888, 5.644, 24.095], [5.992, 3.898, 24.519], [0.413, 9.145, 22.707], [4.047, 9.072, 18.788], [7.138, 5.646, 24.096], [1.888, 2.144, 24.095], [8.836, 4.261, 14.754], [7.137, 2.146, 24.096], [0.743, 3.895, 24.523], [3.183, 3.896, 24.464], [9.574, 7.434, 20.9], [6.465, 9.468, 19.774], [8.384, 2.148, 22.511], [5.85, 9.143, 15.785], [1.942, 7.25, 20.315], [3.184, 7.397, 24.466], [9.8, 7.394, 22.996], [4.552, 3.898, 22.991], [4.42, 7.406, 20.872], [9.3, 2.228, 18.732], [7.212, 4.177, 20.073], [5.516, 7.569, 19.137], [0.412, 5.645, 22.709], [0.381, 3.469, 17.001], [7.351, 7.099, 19.712], [1.393, 9.872, 19.601], [0.412, 2.145, 22.71], [5.245, 0.344, 18.903], [4.358, 3.804, 20.783], [9.651, 3.853, 20.848], [0.744, 7.394, 24.52], [1.889, 9.143, 24.094], [9.8, 3.894, 22.996], [9.462, 7.014, 16.34], [8.434, 7.397, 24.47], [8.434, 0.395, 24.468], [4.014, 0.428, 20.761], [8.372, 8.999, 20.303], [4.552, 0.398, 22.992], [10.485, 0.508, 18.714], [5.663, 9.147, 22.705], [6.524, 1.761, 19.59], [8.384, 5.649, 22.51], [5.984, 7.826, 17.187], [9.687, 4.685, 12.77], [8.372, 1.814, 15.971], [0.952, 7.679, 17.912], [1.574, 6.576, 13.431], [7.66, 9.359, 15.031], [3.831, 9.572, 15.418], [6.964, 5.698, 15.948], [5.535, 8.519, 12.273], [9.976, 6.693, 13.669], [1.584, 5.019, 14.708], [10.373, 5.113, 15.853], [9.24, 0.433, 20.761], [0.256, 0.475, 16.782], [9.562, 8.365, 14.86], [4.774, 5.638, 18.893], [2.345, 2.11, 16.175], [6.356, 3.545, 17.161], [2.289, 10.467, 13.494]]}, "structure_after_r2SCAN": {"cell_angstrom": [10.5, 10.5, 30.0], "elements": "Si Si O O Si O Si O O O O O Si O O O Si O O O O Si O O Si O O O O O Si O O O O O O Si O O Si O O O Si O O O O O O Si O Si O O O Si O Si Si O Si Si Si Si Si O Si O Si O O O O Hf O Hf O O Hf O O Hf Hf Hf O Hf Hf O Hf O O O O O O O O Hf Hf O O O Hf Hf O Hf O O O O O Hf O O Hf Hf O O O Hf O O O O O Hf O O O Hf Hf O O O O Hf Hf Hf O O O O Yb Ra Ra Yb O O Ra O O O Yb O O Yb O Ra O O", "tags": "111011001010100101001111001110011000111011100111001000000111101000000110222122221111121121111222212122212212221121122211112111211122212211212121111111111111111111", "positions_angstrom": [[2.637, 9.007, 14.457], [0.967, 6.459, 9.988], [1.215, 8.388, 14.924], [8.092, 8.083, 7.944], [0.353, 3.324, 9.145], [6.96, 9.803, 10.633], [3.524, 4.917, 7.97], [3.116, 3.634, 7.025], [3.14, 7.813, 13.412], [4.098, 6.416, 5.478], [4.584, 3.518, 11.747], [0.769, 2.7, 6.049], [2.576, 0.226, 11.967], [2.774, 8.664, 6.448], [2.64, 6.227, 7.611], [7.825, 1.581, 9.721], [5.498, 5.743, 6.11], [0.785, 4.911, 9.251], [1.29, 6.825, 5.522], [4.812, 10.078, 6.042], [2.11, 7.656, 9.514], [4.554, 4.879, 10.868], [1.321, 6.009, 11.489], [3.872, 1.15, 11.856], [6.309, 0.128, 6.236], [5.06, 5.32, 7.616], [7.099, 7.215, 10.728], [4.41, 6.054, 12.023], [3.504, 4.774, 9.618], [6.863, 2.955, 7.679], [2.055, 2.389, 7.005], [5.266, 1.953, 9.659], [1.186, 0.862, 11.538], [10.346, 6.828, 7.863], [1.585, 2.335, 8.563], [8.13, 5.674, 8.957], [2.857, 9.479, 11.018], [7.606, 0.72, 11.07], [6.476, 1.535, 11.96], [6.619, 6.899, 6.054], [10.328, 1.698, 11.782], [10.322, 2.799, 10.574], [9.97, 7.24, 10.114], [3.594, 10.123, 8.477], [2.75, 7.057, 6.217], [8.164, 4.88, 11.606], [5.976, 4.949, 10.163], [4.818, 8.253, 9.739], [6.418, 1.572, 5.477], [9.166, 7.465, 5.622], [9.063, 0.623, 11.741], [3.431, 10.082, 6.87], [10.021, 4.987, 6.112], [7.791, 7.989, 6.337], [2.642, 0.963, 6.507], [6.151, 4.342, 5.503], [6.517, 0.387, 7.821], [4.668, 7.33, 13.012], [5.396, 7.187, 14.433], [3.278, 8.836, 9.6], [5.066, 2.044, 11.283], [9.66, 3.036, 8.032], [7.406, 5.618, 10.431], [9.029, 7.041, 8.783], [10.364, 6.546, 6.252], [6.956, 3.012, 6.046], [6.589, 1.735, 8.706], [8.534, 3.008, 5.65], [9.867, 3.431, 6.457], [10.24, 2.466, 13.162], [6.082, 8.457, 10.763], [7.341, 9.453, 5.784], [6.093, 7.007, 24.635], [8.485, 8.756, 22.628], [3.285, 0.006, 24.582], [5.726, 3.296, 19.125], [5.764, 1.756, 22.824], [9.902, 0.002, 23.113], [6.092, 0.007, 24.635], [3.236, 8.757, 22.626], [3.16, 5.191, 20.37], [1.55, 1.571, 19.272], [4.228, 1.798, 18.844], [3.081, 1.902, 20.55], [0.641, 3.492, 19.116], [7.236, 8.756, 24.212], [9.35, 8.954, 18.818], [8.368, 1.949, 20.549], [4.651, 7.006, 23.108], [1.951, 3.573, 20.802], [3.008, 8.591, 20.594], [9.795, 5.017, 18.792], [5.802, -0.115, 17.181], [5.764, 5.256, 22.823], [3.235, 1.757, 22.626], [0.843, 0.003, 24.638], [3.235, 5.259, 22.626], [2.123, 4.826, 18.666], [8.533, 3.507, 24.587], [8.739, 5.28, 20.443], [1.988, 5.253, 24.213], [6.092, 3.507, 24.637], [0.513, 8.755, 22.825], [4.158, 8.69, 18.923], [7.238, 5.255, 24.214], [1.988, 1.754, 24.213], [8.689, 4.007, 14.994], [7.237, 1.755, 24.214], [0.843, 3.504, 24.641], [3.283, 3.506, 24.581], [9.674, 7.027, 21.032], [6.571, 9.069, 19.877], [8.485, 1.757, 22.629], [5.785, 8.819, 15.93], [2.074, 6.856, 20.46], [3.285, 7.006, 24.584], [9.9, 7.004, 23.114], [4.652, 3.507, 23.109], [4.549, 7.032, 20.994], [9.412, 1.837, 18.894], [7.343, 3.788, 20.236], [5.633, 7.187, 19.228], [0.513, 5.254, 22.826], [0.562, 3.093, 17.148], [7.442, 6.71, 19.882], [1.499, 9.48, 19.775], [0.512, 1.754, 22.828], [5.341, -0.032, 19.092], [4.469, 3.416, 20.948], [9.772, 3.476, 20.988], [0.844, 7.004, 24.638], [1.989, 8.753, 24.212], [9.9, 3.504, 23.114], [9.404, 6.709, 16.42], [8.534, 7.006, 24.588], [8.534, 0.005, 24.586], [4.127, 0.038, 20.919], [8.439, 8.581, 20.463], [4.652, 0.008, 23.11], [10.566, 0.097, 18.936], [5.763, 8.757, 22.822], [6.638, 1.378, 19.764], [8.485, 5.258, 22.628], [5.987, 7.396, 17.249], [9.568, 4.504, 13.117], [8.312, 1.439, 16.288], [0.896, 7.297, 18.101], [1.243, 6.608, 13.433], [7.555, 9.224, 15.24], [3.766, 9.322, 15.541], [6.544, 5.205, 15.774], [5.393, 8.541, 12.24], [9.675, 6.826, 13.528], [0.93, 4.908, 14.503], [10.207, 4.745, 16.161], [9.348, 0.045, 20.923], [0.299, -0.016, 17.021], [9.433, 8.182, 15.06], [4.911, 5.247, 19.058], [2.443, 1.475, 16.47], [6.422, 3.173, 17.357], [2.423, 10.345, 13.554]]}, "run_times": ["melt and quench of 2 cells with the learned potential PET-MAD, 64 runs (162 atoms): 2,057 to 6,083 s each on 4 vCPUs (AMD EPYC, Intel Xeon).", "r²SCAN relaxation in VASP, 128 runs (162 atoms): 1,213 to 7,098 s each on 16 vCPUs (AMD EPYC, Intel Xeon).", "HSE06 single point in VASP, 4 runs (162 atoms): 1,849 to 2,240 s each on 16 vCPUs (AMD EPYC, Intel Xeon)."]}